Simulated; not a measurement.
{"material": "amorphous SiO₂/largely crystalline HfO₂ with an oxide layer of 75% In and 25% Ta", "family": "dipole layers between amorphous silica and largely crystalline hafnia", "design": {"dopant": "Ta", "codopant": "In", "share": 75}, "added_cations_1e14_per_cm2": {"In": 5.44, "Ta": 1.81}, "method": "Learned potentials made this structure. NEP89 quenched the two films, and PET-MAD relaxed them, and then, with every mass set to 25 u, melted the middle of the stack at 5000 K, held it at 3200 K for 4.5 ps, cooled it to 1400 K in 9 ps and then to 100 K, and relaxed it. r²SCAN at 500 eV (PAW, Γ point, dipole correction) then relaxed it for up to 12 steps, towards 0.12 eV/Å. Atoms tagged 0 stayed where the potentials put them, and those tagged 2 moved as one body. The undoped stacks' and crystalline oxides' values were calculated beforehand in the DFT code, with the same PAW files. A threshold shift is the vacuum step of a blank, which is the same stack with a layer of HfO₂, less this stack's.", "check_against_measurements": "This method missed its check: for six elements, differences between mean shifts were 0.32 V off, where 0.25 was allowed and predicting no change gives 0.44. That supports a large change's direction, and not its size. The other quantities are unchecked. No measured shift was compared for In.", "limits": "There is no silicon channel, gate metal or fixed charge, and the layer was put at the interface by hand. The potentials have no explicit long-range electrostatics. PET-MAD's energies favour large dipoles more than r²SCAN's do, so it probably exaggerates differences between layers. The slab's free faces can set its gap. The melt's height is fixed by an assumed volume for each oxide, which the added thickness mostly repeats.", "note": "This is one small glass. Its step scatters from glass to glass by 0.6 to 1.2 V, depending on the layer, so only the mean of many is a prediction. A state's shares are as the DFT code divides it among the atoms, and another division would give other shares.", "zero_of_the_shifts": "The blank only adds HfO₂ to HfO₂, which should shift nothing, yet its vacuum step lies 0.26 ± 0.05 V from that of the stack with no layer, for an unknown cause. So the zero of these shifts is unsure by about that much, and those from the blank were mostly more negative than the measured ones. This layer's mean shift is negative from the blank and positive from the stack with no layer, so the calculation doesn't show which way it moves a threshold.", "threshold_shift_of_all_cells_V": {"mean": -0.159, "standard_error": 0.066, "cells": 127, "mean_from_the_stack_with_no_layer": 0.106}, "r2SCAN": {"vacuum_step_hafnia_less_silica_eV": -0.455, "slab_gap_eV": 2.922, "highest_filled_state_shares": {"O": 0.96, "Si": 0.0, "Hf": 0.04, "In": 0.0, "Ta": 0.0}, "lowest_empty_state_shares": {"O": 0.54, "Si": 0.05, "Hf": 0.02, "In": 0.36, "Ta": 0.03}, "threshold_shift_V": -0.571, "largest_force_left_eV_per_angstrom": 0.103, "dopants": {"In": {"effective_coordination_number": 4.8, "oxygen_bond_angstrom": 2.116, "share_of_its_oxygens_on_Si": 0.32, "share_of_its_oxygens_on_Hf": 0.64}, "Ta": {"effective_coordination_number": 5.23, "oxygen_bond_angstrom": 1.943, "share_of_its_oxygens_on_Si": 0.27, "share_of_its_oxygens_on_Hf": 0.55}}, "Si_O_Si_bridges": 41, "oxygens_on_one_Si": 14, "O_O_bonds": 0}, "structure_from_the_learned_potentials": {"cell_angstrom": [10.5, 10.5, 29.0], "elements": "O Si O Si O O O O O O Si O Si O O O O Si O Si O O O Si O O Si O O O O Si Si Si O O Si O Si O O O O O O O Si Si Si O Si O Si Si O Si O O O O Si O Si Si O O O O O O Si O O Hf O O O O O O O Hf O O Hf O O Hf Hf Hf Hf O O O O O Hf O O O O O Hf O Hf Hf Hf O Hf O Hf Hf O O O Hf O Hf Hf O O O O Hf O O O O O O Hf O O Hf O O Hf O O Hf Hf O O O O O O O In O In In O Ta In In Ta O O O In O O O O O", "tags": "1000110001011011010110111001100111110001110011100010011110000100000001001121121222111222111222112121122121211221121121122122122221122211211222111111111111111111111111", "positions_angstrom": [[1.123, 3.975, 9.237], [8.499, 0.38, 6.324], [6.005, 5.307, 7.916], [9.253, 5.872, 6.859], [7.308, 4.968, 12.431], [7.029, 3.484, 9.648], [2.183, 1.842, 8.105], [8.112, 10.235, 7.767], [0.698, 2.908, 6.184], [6.79, 8.734, 8.993], [9.8, 2.844, 7.031], [9.284, 8.498, 10.04], [1.015, 2.339, 9.103], [5.594, 0.103, 7.297], [2.438, 4.973, 11.27], [6.802, 2.249, 11.97], [1.512, 9.627, 7.773], [6.841, 8.821, 14.107], [10.091, 1.973, 8.368], [8.073, 7.719, 9.252], [4.479, 4.174, 9.779], [7.318, 10.379, 5.312], [6.612, 0.882, 9.723], [4.046, 4.94, 11.149], [7.959, 9.895, 13.742], [7.854, 5.862, 6.026], [1.434, 7.113, 6.01], [3.04, 0.71, 15.343], [2.701, 8.498, 9.813], [1.994, 0.681, 5.744], [9.397, 4.352, 7.397], [10.065, 5.888, 16.345], [10.241, 2.33, 11.523], [0.974, 4.828, 10.611], [8.795, 6.836, 16.588], [5.306, 9.202, 13.624], [5.011, 2.874, 6.109], [5.503, 6.865, 5.808], [4.252, 7.87, 5.816], [6.927, 7.446, 13.109], [6.467, 4.252, 14.925], [0.982, 1.74, 10.608], [9.069, 6.907, 8.122], [4.816, 9.271, 5.1], [8.93, 1.94, 10.665], [4.762, 6.348, 11.348], [7.756, 6.468, 12.042], [2.5, 8.381, 8.165], [2.096, 2.129, 6.5], [8.59, 2.023, 6.301], [2.408, 8.902, 11.388], [5.71, 4.23, 5.528], [5.738, 3.947, 8.792], [10.194, 7.634, 11.044], [7.546, 6.679, 10.432], [7.359, 2.13, 10.475], [0.42, 6.338, 10.389], [1.685, 7.072, 7.629], [0.053, 6.23, 5.891], [9.991, 10.393, 6.018], [1.025, 9.971, 6.243], [3.053, 10.263, 11.94], [6.66, 10.376, 8.479], [6.28, 5.552, 6.315], [3.852, 8.416, 7.283], [5.303, 1.534, 5.227], [3.381, 3.003, 6.075], [5.571, 2.79, 7.653], [1.128, 8.597, 5.415], [10.481, 3.956, 11.576], [5.718, 0.02, 5.674], [2.946, 6.941, 5.324], [8.373, 1.786, 15.674], [7.442, 8.006, 17.487], [6.354, 9.261, 22.08], [6.79, 8.458, 15.659], [5.848, 6.626, 17.785], [6.351, 4.014, 22.081], [0.977, 10.298, 20.207], [8.104, 3.688, 23.892], [8.104, 8.94, 23.893], [4.602, 5.128, 22.374], [2.442, 0.353, 17.835], [8.309, 0.026, 20.273], [9.414, 0.586, 14.412], [9.852, 9.262, 22.076], [1.11, 1.246, 23.839], [8.102, 10.377, 22.366], [9.59, 2.211, 19.984], [2.646, 0.973, 19.815], [4.978, 5.215, 16.446], [9.856, 1.288, 21.885], [4.604, 1.246, 23.839], [2.85, 4.015, 22.082], [0.459, 5.956, 17.799], [3.292, 5.364, 17.661], [4.604, 10.376, 22.367], [4.575, 0.229, 20.157], [1.101, 3.686, 23.9], [8.007, 9.894, 17.836], [7.45, 2.328, 19.618], [6.353, 6.538, 21.89], [2.852, 7.792, 23.471], [5.495, 1.164, 17.565], [2.852, 2.539, 23.466], [3.47, 1.976, 16.969], [9.853, 2.542, 23.467], [1.139, 5.376, 20.258], [9.777, 9.681, 19.027], [1.098, 8.939, 23.893], [1.103, 5.127, 22.374], [9.832, 5.928, 19.625], [1.661, 3.058, 17.136], [2.855, 1.292, 21.879], [6.149, 8.721, 19.159], [1.912, 4.056, 18.835], [4.599, 3.686, 23.895], [6.481, 4.073, 19.568], [4.836, 7.187, 19.43], [9.856, 4.011, 22.08], [8.096, 1.249, 23.837], [9.092, 7.744, 19.127], [1.109, 6.499, 23.843], [1.102, 10.378, 22.366], [8.021, 5.162, 20.204], [2.857, 6.542, 21.887], [2.851, 9.266, 22.084], [9.852, 6.538, 21.889], [8.105, 6.498, 23.845], [0.768, 6.471, 15.389], [6.453, 0.277, 19.22], [6.351, 1.289, 21.881], [4.604, 8.936, 23.893], [6.354, 7.79, 23.471], [9.905, 1.188, 18.385], [4.356, 3.372, 16.004], [9.853, 7.794, 23.469], [4.865, 5.208, 20.159], [2.492, 8.549, 15.623], [6.351, 2.541, 23.464], [8.105, 5.128, 22.372], [4.603, 6.495, 23.849], [0.752, 8.729, 11.644], [1.212, 2.505, 20.042], [10.123, 1.696, 12.977], [0.352, 1.08, 15.817], [2.731, 7.749, 12.566], [4.509, 4.03, 12.461], [4.142, 0.416, 13.604], [4.363, 6.32, 14.985], [2.189, 7.132, 17.18], [6.489, 2.413, 16.167], [9.629, 4.434, 15.902], [1.509, 10.115, 16.24], [10.031, 2.717, 16.857], [1.205, 7.843, 13.983], [6.145, 3.553, 13.213], [0.294, 9.551, 14.581], [9.32, 7.009, 12.298], [9.907, 3.905, 18.86], [4.649, 7.174, 13.21], [3.502, 2.694, 18.942], [3.22, 7.906, 18.782], [0.521, 9.07, 17.479], [5.528, 1.883, 14.12], [6.392, 4.041, 17.634]]}, "structure_after_r2SCAN": {"cell_angstrom": [10.5, 10.5, 29.0], "elements": "O Si O Si O O O O O O Si O Si O O O O Si O Si O O O Si O O Si O O O O Si Si Si O O Si O Si O O O O O O O Si Si Si O Si O Si Si O Si O O O O Si O Si Si O O O O O O Si O O Hf O O O O O O O Hf O O Hf O O Hf Hf Hf Hf O O O O O Hf O O O O O Hf O Hf Hf Hf O Hf O Hf Hf O O O Hf O Hf Hf O O O O Hf O O O O O O Hf O O Hf O O Hf O O Hf Hf O O O O O O O In O In In O Ta In In Ta O O O In O O O O O", "tags": "1000110001011011010110111001100111110001110011100010011110000100000001001121121222111222111222112121122121211221121121122122122221122211211222111111111111111111111111", "positions_angstrom": [[1.122, 3.968, 9.216], [8.499, 0.38, 6.324], [6.005, 5.307, 7.916], [9.253, 5.872, 6.859], [7.337, 4.858, 12.357], [7.014, 3.49, 9.666], [2.183, 1.842, 8.105], [8.112, 10.235, 7.767], [0.698, 2.908, 6.184], [6.781, 8.73, 8.984], [9.8, 2.844, 7.031], [9.252, 8.481, 10.036], [1.017, 2.336, 9.098], [5.594, 0.103, 7.297], [2.44, 4.926, 11.264], [6.857, 2.143, 11.968], [1.512, 9.627, 7.773], [6.82, 8.696, 13.993], [10.091, 1.973, 8.368], [8.054, 7.703, 9.242], [4.439, 4.129, 9.726], [7.318, 10.379, 5.312], [6.632, 0.892, 9.702], [4.044, 4.879, 11.117], [7.947, 9.751, 13.619], [7.854, 5.862, 6.026], [1.434, 7.113, 6.01], [3.011, 0.523, 15.216], [2.72, 8.442, 9.784], [1.994, 0.681, 5.744], [9.397, 4.352, 7.397], [9.984, 5.668, 16.165], [10.26, 2.318, 11.504], [0.982, 4.808, 10.597], [8.694, 6.59, 16.408], [5.298, 9.104, 13.502], [5.011, 2.874, 6.109], [5.503, 6.865, 5.808], [4.252, 7.87, 5.816], [6.912, 7.325, 13.014], [6.466, 4.131, 14.87], [1.006, 1.733, 10.595], [9.069, 6.907, 8.122], [4.816, 9.271, 5.1], [8.96, 1.98, 10.611], [4.775, 6.278, 11.284], [7.764, 6.363, 11.978], [2.5, 8.381, 8.165], [2.096, 2.129, 6.5], [8.59, 2.023, 6.301], [2.398, 8.828, 11.351], [5.71, 4.23, 5.528], [5.738, 3.947, 8.792], [10.184, 7.593, 10.997], [7.546, 6.616, 10.373], [7.385, 2.128, 10.464], [0.439, 6.314, 10.341], [1.685, 7.072, 7.629], [0.053, 6.23, 5.891], [9.991, 10.393, 6.018], [1.025, 9.971, 6.243], [3.061, 10.188, 11.858], [6.66, 10.376, 8.479], [6.28, 5.552, 6.315], [3.852, 8.416, 7.283], [5.303, 1.534, 5.227], [3.381, 3.003, 6.075], [5.571, 2.79, 7.653], [1.128, 8.597, 5.415], [10.499, 3.943, 11.575], [5.718, 0.02, 5.674], [2.946, 6.941, 5.324], [8.346, 1.596, 15.541], [7.372, 7.783, 17.35], [6.224, 9.07, 21.897], [6.724, 8.285, 15.526], [5.792, 6.406, 17.685], [6.222, 3.824, 21.898], [0.856, 10.114, 20.029], [7.975, 3.497, 23.709], [7.974, 8.749, 23.71], [4.472, 4.938, 22.192], [2.379, 0.175, 17.68], [8.21, -0.189, 20.097], [9.397, 0.44, 14.282], [9.723, 9.072, 21.894], [0.981, 1.055, 23.657], [7.973, 10.186, 22.184], [9.491, 2.003, 19.803], [2.54, 0.78, 19.651], [4.895, 5.031, 16.336], [9.726, 1.097, 21.702], [4.475, 1.055, 23.656], [2.721, 3.825, 21.899], [0.359, 5.737, 17.629], [3.194, 5.179, 17.507], [4.475, 10.185, 22.184], [4.467, 0.017, 19.983], [0.972, 3.495, 23.717], [7.931, 9.68, 17.663], [7.342, 2.104, 19.451], [6.224, 6.348, 21.707], [2.723, 7.601, 23.288], [5.428, 0.967, 17.402], [2.723, 2.348, 23.284], [3.443, 1.793, 16.824], [9.724, 2.351, 23.285], [1.009, 5.155, 20.076], [9.677, 9.469, 18.856], [0.969, 8.748, 23.711], [0.973, 4.936, 22.191], [9.706, 5.689, 19.43], [1.629, 2.883, 17.01], [2.726, 1.102, 21.696], [6.088, 8.525, 19.004], [1.908, 3.874, 18.704], [4.469, 3.495, 23.712], [6.346, 3.833, 19.456], [4.79, 7.001, 19.326], [9.727, 3.82, 21.898], [7.966, 1.058, 23.654], [8.986, 7.524, 18.926], [0.98, 6.308, 23.66], [0.972, 10.188, 22.183], [7.874, 4.958, 20.028], [2.728, 6.351, 21.704], [2.722, 9.076, 21.902], [9.723, 6.347, 21.707], [7.975, 6.307, 23.662], [0.692, 6.266, 15.23], [6.358, 0.071, 19.064], [6.222, 1.098, 21.698], [4.475, 8.745, 23.71], [6.224, 7.599, 23.289], [9.798, 0.97, 18.211], [4.276, 3.205, 15.841], [9.724, 7.604, 23.286], [4.726, 4.995, 19.991], [2.438, 8.341, 15.488], [6.222, 2.35, 23.282], [7.975, 4.937, 22.189], [4.474, 6.305, 23.666], [0.743, 8.687, 11.577], [1.11, 2.313, 19.842], [10.138, 1.621, 12.92], [0.332, 0.894, 15.689], [2.708, 7.657, 12.494], [4.529, 3.945, 12.392], [4.148, 0.328, 13.501], [4.321, 6.144, 14.868], [2.075, 6.959, 17.085], [6.473, 2.238, 16.065], [9.593, 4.208, 15.695], [1.475, 9.921, 16.099], [10.013, 2.535, 16.721], [1.146, 7.661, 13.876], [6.153, 3.463, 13.167], [0.239, 9.376, 14.452], [9.326, 6.919, 12.237], [9.728, 3.696, 18.673], [4.621, 7.09, 13.152], [3.464, 2.491, 18.811], [3.187, 7.704, 18.646], [0.487, 8.855, 17.343], [5.532, 1.768, 14.046], [6.268, 3.821, 17.524]]}, "run_times": ["melt and quench of 2 cells with the learned potential PET-MAD, 64 runs (166 atoms): 2,047 to 6,101 s each on 4 vCPUs (AMD EPYC, Intel Xeon).", "r²SCAN relaxation, 128 runs (166 atoms): 127 to 1,337 s each on 16 vCPUs (AMD EPYC, Intel Xeon).", "HSE06 single point, 4 runs (166 atoms): 655 to 1,292 s each on 16 vCPUs (AMD EPYC, Intel Xeon)."]}